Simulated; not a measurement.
{"formula": "BaMgIn11", "space_group": "C2/m", "property": "surface energy and work function", "of": {"face": "(0 0 1)", "termination": "half a plane of BaIn2, with 2 In at 1.89 Å beneath it as cut"}, "method": {"name": "r²SCAN on a slab", "program": "dft", "known_error": "In our r²SCAN tests, work functions were 0.2 eV too low on average and up to 0.7 (37 faces of 16 crystals), and five elements' mean surface energies within 21% of measurement; compounds' are untested."}, "notes": ["The surface stress is rough: in our test on one face of a metal, it went from 0.8 to 1.9 N/m with the mesh and the thickness.", "The cut leaves half of one plane on each side, and a face that ends in a whole plane can have very different values.", "The cut breaks 20.9 Ba–In (3.85 to 4.38 Å) and 18.5 In–In (3.11 to 3.60 Å) bonds per nm², for the two new faces together.", "The slab is bare and stoichiometric. A learned potential (PET-OMat) chose its cut and starting positions, from which r²SCAN relaxed it. A reconstruction may have been missed, and no other thickness was tried."], "values": {"surface_energy_J_per_m2": 0.41, "work_function_eV": 3.26, "tensile_surface_stress_averaged_over_directions_N_per_m": 0.2, "outer_atoms_move_out_from_slab_middle_A": {"Ba": -0.79, "In": -0.24}}, "structure": {"cell": {"a": 6.058, "b": 14.241, "c": 8.768, "beta": 108.4}, "sites": [["Ba", "2a", 0, 0, 0], ["Mg", "2d", 0, 0.5, 0.5], ["In", "2c", 0, 0, 0.5], ["In", "4e", 0.25, 0.25, 0], ["In", "8j", 0.1147, 0.3904, 0.2275], ["In", "8j", 0.1964, 0.1777, 0.3605]], "relaxed_in": "r²SCAN", "starting_structure": "a calculated one from the Alexandria database", "slab": {"atoms": 52, "thickness_A": 16.6, "surface_cell": {"a": 6.06, "b": 14.24, "gamma": 90.0}}}, "ground_state": {"method": "r²SCAN", "program": "dft", "energy_above_hull_meV_per_atom": 53, "magnetic_order": "none"}, "notes_on_the_results": {"notes": ["Another cut of this face gives 0.38 J/m², as the mean of its two sides."]}, "run_times": {"this_property": ["The learned potential PET-OMat, first guess at the structure, which DFT may not use (13 atoms): 9 s on 4 vCPUs (AMD EPYC).", "The learned potential PET-OMat, screening and relaxations of candidate slabs, 3 runs (at most 112 atoms): from 56 s (1 face) to 5.8 min (13 faces) on 16 vCPUs (AMD EPYC), summing to 7.8 min.", "r²SCAN relaxation in a fixed cell, 6 runs (cell with vacuum): from 62 s (26 atoms, 36 k-points, 6 steps) to 11 min (78 atoms, 12 k-points, 8 steps) on 16 vCPUs, summing to 24 min.", "r²SCAN single point, 12 runs: from 37 s (13 atoms, 648 k-points) to 6.0 min (78 atoms, 25 k-points, cell with vacuum) on 16 vCPUs, summing to 28 min.", "Together these used 16 vCPU-hours.", "These runs were for 6 cuts of its faces together."]}}